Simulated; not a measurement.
{"formula": "Ce4ThO9", "space_group": "I-4", "property": "band gap", "method": {"name": "HSE06, without phonons or spin–orbit coupling", "program": "The DFT code, with its own PAW data", "known_error": "We have no test on such magnets, and in our tests on 44 magnetic insulators of 3d metals HSE06 missed the measured gap by 0.7 eV on average."}, "notes": ["HSE06 with spin–orbit coupling isn't set up here for magnets.", "Spin–orbit coupling, which is left out, splits a partly filled f shell, and may change this gap markedly.", "The remaining notes are on the crystal's structure and ground state.", "r²SCAN+U can choose the wrong magnetic order, or give one to a crystal that really has none."], "caution": "The crystal's structure or ground state is in some doubt; see the notes after the results.", "values": {"band_gap_eV": 0.2, "gap_type": null, "least_direct_gap_eV": null, "band_gap_with_spin_orbit_eV": null, "sizes_of_the_largest_moments_within_atomic_spheres_μB": {"Ce": 0.65}}, "structure": {"cell": {"a": 8.731, "c": 5.597}, "sites": [["Ce", "8g", 0.1101, 0.2886, 0.475], ["Th", "2a", 0, 0, 0], ["O", "2c", 0, 0.5, 0.25], ["O", "8g", 0.0904, 0.8097, 0.2549], ["O", "8g", 0.0947, 0.7724, 0.7531]], "relaxed_in": "r²SCAN+U (U = 1 eV on Ce)", "starting_structure": "a calculated one from the Alexandria database"}, "ground_state": {"method": "r²SCAN+U", "program": "dft", "energy_above_hull_meV_per_atom": 26, "band_gap_eV": 0.0, "band_gap_with_spin_orbit_eV": 0.0, "magnetic_order": "ferromagnetic", "kind_of_order_is_decided_in_this_method": false}, "notes_on_the_results": {"notes": ["By itself the majority spin has a gap of 0.20 eV, and the minority spin one of 3.61.", "The band edges were sought over the whole zone, but the least direct gap wasn't.", "HSE06's state is the lowest that the DFT code found in a search among other orbitals, spin states and valences, in the ground state's cell and magnetic order.", "It lies 4.9 meV per atom below the state that HSE06 reaches without a search, which has no gap.", "Atoms of Ce whose moments are alike in size in r²SCAN+U, at about 0.49 μB, have from 0.05 to 0.65 μB in it.", "Its electrons have less symmetry than the structure, which wasn't relaxed in that state.", "A distortion would probably widen the gap.", "The search can miss a lower state, and doesn't try orders of the charges or orbitals that need a larger cell.", "The gap is from a k-mesh of 81 points, and changes by under 1% on one of 192.", "The remaining notes are on the crystal's structure and ground state.", "One compound that might be among its lowest competing phases, Ce₁₆O₂₇ (from the Materials Project, space group P1, with 86 atoms in its primitive cell), went uncalculated, so the energy above the hull may be too low.", "The magnetic order is undecided, since the lowest states are too close to rank with confidence.", "The ground state's Fermi level lies about 0.1 eV above a gap of about 2.2 eV, with 2 electrons between them for every 14 atoms, and less than 0.1 eV below a gap of about 0.9 eV, with 2 holes between them for every 14 atoms.", "The crystal comes out as a metal with its U, which suits insulators: a U favours moments, and an order of charges or orbitals that would open a gap can be missed."]}, "run_times": {"this_property": ["HSE06 single point (14 atoms, 81 k-points, spin-polarised): 3.0 min on 16 vCPUs (Intel Xeon).", "HSE06 search for a lower state of the electrons (14 atoms, 81 k-points, spin-polarised): 76 min on 16 vCPUs (Intel Xeon).", "HSE06 single point with a search for the band edges (14 atoms, 81 k-points, spin-polarised): 3.3 min on 16 vCPUs (Intel Xeon).", "HSE06 single point with a search for the band edges, on a denser k-mesh (14 atoms, 192 k-points, spin-polarised): 10 min on 16 vCPUs (Intel Xeon).", "Together these used 25 vCPU-hours."]}}